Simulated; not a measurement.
{"material": "amorphous PrYO₃ on 4H-SiC", "family": "amorphous insulators on GaN and silicon carbide", "design": {"channel": "4H-SiC", "host": "Y", "guest": "Pr", "share": 0.5, "nitrogen": 0}, "what": "one cell of amorphous PrYO₃", "formula": "Pr19Y19O57", "method": "Quenched from the melt with the learned potential PET-MAD, which also gave the vibrations, and relaxed with its cell in r²SCAN (our DFT code). The gap with vibrations is from one snapshot, so its difference from the gap at rest is noisy. A gap is at Γ. It passes over one filled level for every 20 anions, and up to as many empty ones that are spread over fewer than ten atoms. The optical permittivity is from r²SCAN in VASP.", "check_against_measurements": {"summary": "Barriers for holes were compared with 18 photoemission values from three groups, mostly of simple oxides on GaN. A change of insulator within one group's values was 0.63 eV off, against 1.03 eV for predicting no change, but among the metal oxides alone it was hardly better than predicting no change. Barriers for electrons failed the same check (1.6 eV off, no better than no change), and oxynitrides, the interface's own dipole and the other properties are unchecked.", "properties": {"barrier for holes": {"bar": "missed, with an error in a change of 0.63 eV, where 0.5 was allowed and predicting no change gives 1.03", "least_change_taken_as_resolved": "0.65 eV"}}, "failed": {"barrier for electrons": "an error in a change of 1.63 eV, against a bar of 0.50 and 1.60 for predicting no change"}}, "known_limit": "Against 12 measured cases on GaN and SiC, ten of this method's conduction edges were within about 0.8 eV, as often high as low. MgO's was about 3 eV too low, and that of an oxide of Al and Ti 1.5 eV too high. So a change in the barrier for electrons between insulators was no better than predicting none. Where our DFT code holds a lanthanide's 4f shell in the core, it uses pslibrary's PAW files with an added f projector. That projector was set by agreement with VASP, so a repeat in VASP isn't wholly independent.", "caveats": ["The learned potential treated Pr as La. DFT has Pr with its 4f shell in the core, so the edges leave out any 4f levels.", "By our own rule, a cell is partly crystallised if its cations' strongest Bragg peak is over half a perfect crystal's. Glassy ones have 0.15 to 0.4 of it, and some lie between.", "The hybrid's gaps of these glasses can miss those of real films by about 2 eV either way. Silica's is 9.9 eV against a measured 8.9 (Afanas'ev and Stesmans, 2000), and MgO's barriers on GaN are 2.3 eV for holes and 0.1 for electrons, against a measured 1.2 and 2.8 (Supardan and colleagues, 2019)."], "quench_ps": 13.8, "partly_crystallised": true, "density_g_cm3": 5.729, "optical_permittivity_zz": 4.024, "gap_ev": {"r2scan": 3.841, "hse06": 4.824, "dielectric_dependent_pbe0": 5.544, "dielectric_dependent_pbe0_with_vibrations": 5.137}, "cations": {"Pr": {"anions_around": 6.421, "median_bond_angstrom": 2.437}, "Y": {"anions_around": 6.0, "median_bond_angstrom": 2.271}}, "largest_force_left_ev_angstrom": 0.018, "structure_from_learned_potential": {"lattice_angstrom": [[11.65, 0.0, 0.0], [0.0, 11.65, 0.0], [0.0, 0.0, 11.65]], "sites_fractional": [["O", 0.6034, 0.9211, 0.1921], ["Pr", 0.7954, 0.9439, 0.2376], ["Y", 0.0321, 0.7292, 0.1239], ["O", 0.1902, 0.157, 0.3992], ["Y", 0.7711, 0.771, 0.6011], ["Y", 0.4751, 0.5741, 0.5487], ["O", 0.6175, 0.9854, 0.8849], ["O", 0.8058, 0.0247, 0.0575], ["Pr", 0.5471, 0.2981, 0.62], ["O", 0.6508, 0.6984, 0.0218], ["Pr", 0.2445, 0.8662, 0.9383], ["Y", 0.4346, 0.1572, 0.3503], ["Y", 0.9994, 0.174, 0.378], ["O", 0.9639, 0.8248, 0.9761], ["O", 0.8152, 0.1244, 0.3264], ["Pr", 0.4962, 0.4402, 0.2736], ["O", 0.9364, 0.2213, 0.9338], ["Pr", 0.2423, 0.5251, 0.0497], ["Y", 0.2608, 0.1904, 0.8581], ["O", 0.1989, 0.0578, 0.9821], ["O", 0.1229, 0.839, 0.7748], ["O", 0.6527, 0.6266, 0.5887], ["O", 0.4366, 0.8375, 0.0226], ["O", 0.7997, 0.4182, 0.2882], ["Pr", 0.273, 0.1176, 0.5805], ["O", 0.1764, 0.3741, 0.6053], ["Y", 0.7409, 0.5671, 0.1363], ["Y", 0.237, 0.3601, 0.4261], ["Pr", 0.5197, 0.3484, 0.9526], ["O", 0.3912, 0.5925, 0.1713], ["O", 0.1333, 0.5813, 0.2127], ["Y", 0.4478, 0.8662, 0.4993], ["O", 0.5776, 0.2324, 0.2714], ["Pr", 0.7439, 0.056, 0.5094], ["Pr", 0.7694, 0.8564, 0.9287], ["O", 0.3828, 0.2161, 0.0064], ["Pr", 0.191, 0.9402, 0.2951], ["O", 0.6182, 0.8843, 0.6202], ["O", 0.2057, 0.3724, 0.884], ["Pr", 0.2225, 0.2069, 0.1466], ["O", 0.9737, 0.8285, 0.5886], ["O", 0.0771, 0.6029, 0.9669], ["O", 0.8827, 0.6166, 0.5035], ["O", 0.9891, 0.871, 0.2521], ["Y", 0.9845, 0.4616, 0.2296], ["Y", 0.7357, 0.5175, 0.4338], ["O", 0.5697, 0.4327, 0.463], ["O", 0.4096, 0.7932, 0.334], ["O", 0.2032, 0.8093, 0.1419], ["O", 0.8745, 0.9979, 0.8135], ["O", 0.3487, 0.0539, 0.2181], ["Y", 0.0065, 0.9878, 0.6885], ["O", 0.0556, 0.1024, 0.2051], ["Y", 0.5256, 0.0143, 0.727], ["Pr", 0.7412, 0.5094, 0.7469], ["O", 0.6298, 0.2, 0.0114], ["O", 0.6136, 0.4254, 0.1052], ["O", 0.1141, 0.6122, 0.6716], ["O", 0.3699, 0.7198, 0.6016], ["O", 0.3375, 0.5235, 0.4196], ["O", 0.9358, 0.4908, 0.7848], ["O", 0.4892, 0.0522, 0.5041], ["O", 0.8115, 0.7156, 0.7809], ["Pr", 0.9917, 0.458, 0.586], ["Y", 0.0011, 0.3968, 0.9434], ["O", 0.4115, 0.177, 0.7414], ["Pr", 0.9944, 0.0478, 0.01], ["Pr", 0.4896, 0.7387, 0.8622], ["Pr", 0.5059, 0.0378, 0.0627], ["O", 0.04, 0.3619, 0.387], ["Pr", 0.7421, 0.2628, 0.1735], ["O", 0.6665, 0.1382, 0.6716], ["O", 0.1044, 0.3709, 0.107], ["O", 0.7899, 0.4084, 0.5898], ["Y", 0.9568, 0.7581, 0.4039], ["O", 0.1507, 0.1024, 0.7327], ["O", 0.3338, 0.6329, 0.8911], ["Y", 0.0029, 0.6887, 0.8147], ["O", 0.6544, 0.3433, 0.8118], ["O", 0.4638, 0.4712, 0.7021], ["O", 0.6269, 0.6143, 0.2825], ["Y", 0.2733, 0.6606, 0.3106], ["O", 0.897, 0.6435, 0.2312], ["O", 0.1438, 0.7544, 0.4127], ["Pr", 0.263, 0.4965, 0.7385], ["O", 0.392, 0.8965, 0.7957], ["O", 0.7912, 0.8699, 0.4319], ["Pr", 0.7558, 0.1616, 0.8571], ["O", 0.8711, 0.4444, 0.0671], ["O", 0.2686, 0.9316, 0.5114], ["Y", 0.1841, 0.7771, 0.6004], ["O", 0.3863, 0.269, 0.4993], ["O", 0.3357, 0.3164, 0.2643], ["Y", 0.518, 0.7505, 0.1788], ["O", 0.9388, 0.0952, 0.5412]]}, "structure_after_r2scan": {"lattice_angstrom": [[11.835, -0.011, -0.174], [-0.011, 11.96, 1.021], [-0.174, 1.021, 10.898]], "sites_fractional": [["O", 0.5805, 0.9252, 0.191], ["Pr", 0.7657, 0.9669, 0.231], ["Y", 0.037, 0.746, 0.1045], ["O", 0.194, 0.1702, 0.4006], ["Y", 0.7587, 0.7848, 0.6316], ["Y", 0.4833, 0.5817, 0.5422], ["O", 0.616, 0.9982, 0.8965], ["O", 0.8128, 0.0046, 0.0239], ["Pr", 0.5323, 0.2977, 0.6289], ["O", 0.6262, 0.7202, 0.0057], ["Pr", 0.2283, 0.8948, 0.9163], ["Y", 0.4542, 0.1396, 0.3672], ["Y", 0.0126, 0.1921, 0.3557], ["O", 0.9907, 0.8776, 0.9247], ["O", 0.822, 0.1354, 0.3034], ["Pr", 0.4911, 0.4521, 0.2793], ["O", 0.9334, 0.2109, 0.9222], ["Pr", 0.2446, 0.53, 0.0703], ["Y", 0.2409, 0.2061, 0.8364], ["O", 0.2085, 0.0675, 0.001], ["O", 0.1385, 0.843, 0.7347], ["O", 0.6714, 0.6297, 0.5841], ["O", 0.4142, 0.8536, 0.9936], ["O", 0.7947, 0.4389, 0.28], ["Pr", 0.2685, 0.071, 0.6015], ["O", 0.2006, 0.3413, 0.66], ["Y", 0.7289, 0.5694, 0.1019], ["Y", 0.2417, 0.3472, 0.4433], ["Pr", 0.5085, 0.3727, 0.9383], ["O", 0.3818, 0.621, 0.178], ["O", 0.1298, 0.5921, 0.2251], ["Y", 0.4693, 0.8518, 0.5278], ["O", 0.5792, 0.2596, 0.3191], ["Pr", 0.7626, 0.0743, 0.5153], ["Pr", 0.764, 0.8565, 0.9168], ["O", 0.3724, 0.2403, 0.9785], ["Pr", 0.2092, 0.9573, 0.2774], ["O", 0.5926, 0.8281, 0.7055], ["O", 0.1768, 0.3702, 0.9422], ["Pr", 0.2276, 0.232, 0.1373], ["O", 0.9533, 0.7939, 0.6149], ["O", 0.1341, 0.674, 0.9544], ["O", 0.9289, 0.5952, 0.4234], ["O", 0.9482, 0.8649, 0.2208], ["Y", 0.9763, 0.4865, 0.2648], ["Y", 0.7438, 0.5288, 0.4354], ["O", 0.5768, 0.4459, 0.4757], ["O", 0.4387, 0.7417, 0.3861], ["O", 0.202, 0.8274, 0.146], ["O", 0.8053, 0.9492, 0.7122], ["O", 0.3628, 0.0812, 0.2161], ["Y", 0.9943, 0.961, 0.7023], ["O", 0.0746, 0.0968, 0.2113], ["Y", 0.5356, 0.0096, 0.7225], ["Pr", 0.7654, 0.4982, 0.7725], ["O", 0.6207, 0.1909, 0.0398], ["O", 0.588, 0.4425, 0.1023], ["O", 0.1304, 0.6135, 0.6563], ["O", 0.3815, 0.6864, 0.6503], ["O", 0.3308, 0.5149, 0.4435], ["O", 0.9643, 0.4972, 0.7984], ["O", 0.5522, 0.0173, 0.5014], ["O", 0.8186, 0.6901, 0.8148], ["Pr", 0.0128, 0.4568, 0.5957], ["Y", 0.9803, 0.3705, 0.9708], ["O", 0.3979, 0.1326, 0.7622], ["Pr", 0.0031, 0.0407, 0.0306], ["Pr", 0.4685, 0.7334, 0.8573], ["Pr", 0.4734, 0.0522, 0.0367], ["O", 0.0521, 0.3633, 0.4259], ["Pr", 0.7241, 0.2888, 0.1795], ["O", 0.6629, 0.1513, 0.6669], ["O", 0.0332, 0.3443, 0.1699], ["O", 0.8239, 0.4254, 0.6042], ["Y", 0.9589, 0.7761, 0.4173], ["O", 0.143, 0.068, 0.7593], ["O", 0.3838, 0.548, 0.9189], ["Y", 0.0121, 0.6812, 0.7944], ["O", 0.6466, 0.339, 0.8046], ["O", 0.4512, 0.447, 0.7085], ["O", 0.6338, 0.6172, 0.265], ["Y", 0.268, 0.6705, 0.3166], ["O", 0.9003, 0.6285, 0.1184], ["O", 0.1458, 0.7812, 0.409], ["Pr", 0.2717, 0.4953, 0.7542], ["O", 0.3738, 0.9024, 0.7155], ["O", 0.787, 0.8824, 0.4412], ["Pr", 0.7378, 0.1639, 0.8745], ["O", 0.8031, 0.4246, 0.9995], ["O", 0.307, 0.9352, 0.4736], ["Y", 0.2198, 0.7762, 0.5975], ["O", 0.3879, 0.2297, 0.5061], ["O", 0.3119, 0.368, 0.2385], ["Y", 0.5185, 0.7557, 0.1757], ["O", 0.9612, 0.0847, 0.5324]]}, "run_times": ["r²SCAN and HSE06 on the channel's crystal in our DFT code (8 atoms): 8 s on 16 vCPUs (Intel Xeon).", "melt, quench and vibrations of the glass with PET-MAD, 6 runs (95 atoms): 1,879 to 1,915 s each on 4 vCPUs (AMD EPYC).", "r²SCAN relaxation of the glass in our DFT code, 6 runs (95 atoms): 164 to 748 s each on 16 vCPUs (AMD EPYC, Intel Xeon).", "levels of the glass in our DFT code, once with HSE06 and twice with dielectric-dependent PBE0, 6 runs (95 atoms): 259 to 414 s each on 16 vCPUs (AMD EPYC).", "melt and quench of the insulator on the channel with PET-MAD, 10 runs (270 atoms): 901 to 5,745 s each on 16 vCPUs (AMD EPYC, Intel Xeon).", "r²SCAN relaxation of the stack in our DFT code, 10 runs (366 atoms): 202 to 767 s each on 16 vCPUs (AMD EPYC, Intel Xeon)."]}